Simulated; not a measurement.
{"formula": "Ta3AlN", "space_group": "Cmcm", "property": "orbital make-up of the electronic states", "method": {"name": "r²SCAN, with Löwdin's projections of the states", "program": "our DFT code", "known_error": "In our tests on 61 crystals, our DFT code and VASP agreed within 0.05 eV on a centre and 1 point on a share nine times in ten, but another choice of orbitals often changes a share by 10 to 60% of itself, and typically moves a centre by 0.1 eV, or by 0.3 for an early metal's d and 0.7 for a metal's p."}, "notes": ["Our DFT code projects the states on free atoms' orbitals, made orthogonal by Löwdin's method, and our own script averages over energy, so counts and shares are approximate.", "A shell's centre is the mean energy of the middle 80% of its filled states, over all its element's atoms, and its marks are the means around their 10% and 90% points. Its count includes its share of the bonds, so a formally empty shell has one too.", "What a shell has below the lowest energy that is counted, as in the 2s bands of N, O and F, is left out, so its count can be short.", "Energies are from the Fermi level, and states are counted down to −12 eV. A shell may have gaps between its marks, so its centre is a mean and needn't be a level. Weight in a distant band can pull a mark far out, and the centre too.", "Densities of states are of both spins, and are converged to about 5%, except beside narrow peaks and in dips. Those at the Fermi level are averaged over about 0.1 eV, so beside a steep edge they take in its tail.", "The rest of the states lies in shells that aren't named, such as most elements' outer s, or in no orbital, as between the atoms. Most metals' empty p shells aren't projected on, so their neighbours' counts and shares take in part of that weight.", "These states are calculated without spin–orbit coupling, which would split Ta 5d."], "values": {"filled_shells": {"Ta 5d": {"electrons_per_atom": 3.9, "centre_eV": -3.04, "lower_mark_eV": -7.0, "upper_mark_eV": -0.7}, "Al 3p": {"electrons_per_atom": 2.3, "centre_eV": -3.48, "lower_mark_eV": -6.6, "upper_mark_eV": -1.5}, "N 2p": {"electrons_per_atom": 4.0, "centre_eV": -6.74, "lower_mark_eV": -8.2, "upper_mark_eV": -4.2}}, "states_at_the_fermi_level_per_eV_per_atom": 0.42, "mean_states_per_eV_per_atom_in_ranges_from_the_fermi_level": {"−1.5 to 0 eV": 0.4, "−0.3 to 0 eV": 0.37, "0 to 0.3 eV": 0.54, "0 to 1.5 eV": 0.55}, "shares_at_the_fermi_level_percent": {"Ta 5d": 85, "N 2p": 5, "Al 3p": 4, "the rest": 5}, "states_at_the_fermi_level_per_eV_per_atom_of_its_element": {"Ta 5d": 0.6, "Al 3p": 0.09, "N 2p": 0.12}}, "structure": {"cell": {"a": 3.185, "b": 10.758, "c": 8.42}, "sites": [["Ta", "4c", 0, 0.042, 0.25], ["Ta", "8f", 0, 0.3652, 0.0438], ["Al", "4c", 0, 0.744, 0.25], ["N", "4a", 0, 0, 0]], "relaxed_in": "r²SCAN", "starting_structure": "a calculated one from the Alexandria database"}, "ground_state": {"method": "r²SCAN", "program": "our DFT code", "energy_above_hull_meV_per_atom": 74, "magnetic_order": "none"}, "notes_on_the_results": {"notes": ["Within 1.5 eV of the Fermi level the density of states, per eV and atom and averaged over about 0.1 eV, is highest (0.72) at +1.25 eV. Within 1.5 eV of the Fermi level it is lowest (0.29) at +0.50 eV."]}, "run_times": {"this_property": ["Our DFT code, r²SCAN single point with density of states (10 atoms, 720 k-points, 3,528-point k-mesh for the density of states): 24 s on 16 vCPUs (AMD EPYC)."]}}